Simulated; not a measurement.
{"formula": "TaRu2Zn", "space_group": "Fm-3m", "property": "relaxed structure and formation energy", "method": {"name": "r²SCAN", "program": "dft", "known_error": "On alloys and other crystals with few anions or none in our tests, it missed measured formation enthalpies by 0.05 eV per atom and volumes by 1.5% on average. Its competing phases and elements may have used any of our builds. Put on one zero, their energies agreed within 0.13 meV per atom in nine of ten, but about one magnetic run in fifty ended in another state."}, "notes": ["A learned potential took the relaxation's first steps, and DFT finished it. No distortion of lower symmetry was looked for, except any that an order of spins or orbitals brings, so the crystal may be unstable against one.", "The values with spin–orbit coupling rest on a further run, with no atom moved. All the others leave it out.", "The hull is built from a list of measured and predicted phases of these elements, in the same method. Most of those were relaxed by a learned potential and then loosely by DFT, which in a few left the potential's cell as it was.", "In our tests the cohesive energies of 22 transition metals missed by 0.4 eV per atom on average, and a compound carries its elements' errors in proportion.", "The states at the Fermi level are averaged over about 0.1 eV.", "The formation energy is relative to bcc Ta, hcp Ru and hcp Zn.", "The relaxed crystal is itself among the listed phases, one from the Materials Project."], "caution": "Some of these results are doubtful; see the notes after them.", "values": {"formation_energy_eV_per_atom": -0.4, "energy_above_hull_meV_per_atom": 8, "cohesive_energy_eV_per_atom": 5.9, "band_gap_eV": 0.0, "states_at_fermi_level_per_eV_per_atom": 0.83, "unenhanced_sommerfeld_coefficient_mJ_per_K2_per_mol_of_atoms": 1.96, "density_g_per_cm3": 12.86, "volume_Å3_per_atom": 14.48, "magnetic_order": "none", "formation_energy_with_spin_orbit_eV_per_atom": -0.403, "band_gap_with_spin_orbit_eV": 0.0, "states_at_fermi_level_with_spin_orbit_per_eV_per_atom": 0.85, "dimensions_of_bonding": 3, "is_polar": false, "nearest_neighbours_Å": {"Ru–Zn": 2.66, "Ta–Ru": 2.66}, "neighbours": {"Ta": "8 Ru at 2.66 Å and 6 Zn at 3.07 Å", "Ru": "4 Ta at 2.66 Å, 4 Zn at 2.66 Å and 6 Ru at 3.07 Å", "Zn": "8 Ru at 2.66 Å and 6 Ta at 3.07 Å"}, "lowest_mixture_of_other_formulas": [{"formula": "Ta2Ru3Zn", "space_group": "P4/mmm", "share_of_atoms": 0.75, "formation_energy_eV_per_atom": -0.466, "structure_is_from": "Alexandria"}, {"formula": "RuZn3", "space_group": "I4/mmm", "share_of_atoms": 0.167, "formation_energy_eV_per_atom": -0.175, "structure_is_from": "the Materials Project"}, {"formula": "Ru", "share_of_atoms": 0.083}], "energy_above_that_mixture_meV_per_atom": -21}, "structure": {"cell": {"a": 6.142}, "sites": [["Ta", "4a", 0, 0, 0], ["Ru", "8c", 0.25, 0.25, 0.25], ["Zn", "4b", 0.5, 0.5, 0.5]], "relaxed_in": "r²SCAN", "before_relaxation": {"source": "a calculated one from the Open Quantum Materials Database", "space_group": "Fm-3m", "cell": {"a": 6.192}, "sites": [["Ta", "4a", 0, 0, 0], ["Ru", "8c", 0.25, 0.25, 0.25], ["Zn", "4b", 0.5, 0.5, 0.5]]}}, "notes_on_the_results": {"notes": ["The crystal lies 8 meV per atom above another structure of this formula, one from OQMD in space group P4/mmm. That structure has a formation energy of −0.408 eV per atom and 14.5 Å³ per atom, and is listed with 4 atoms in its primitive cell. On its own mesh of k-points, that structure's gap is zero in r²SCAN.", "No lower state came from starting with parallel or opposed spins."]}, "run_times": {"relaxation_and_ground_state": ["The learned potential PET-MAD, first guess at the structure, which DFT may not use (4 atoms): 17 s on 4 vCPUs (AMD EPYC).", "r²SCAN single point, 15 runs: from 5 s (4 atoms, 6×6×6 k-mesh, spin-polarised) to 16 s (8 atoms, 256 k-points, spin-polarised, light settings) on 4 vCPUs (Intel Xeon), summing to 2.4 min.", "r²SCAN relaxation, 2 runs (4 atoms): 10 s (9×9×9 k-mesh, 5 steps) and 16 s (15×15×15 k-mesh, 4 steps) on 4 vCPUs (Intel Xeon).", "r²SCAN single point with band energies (4 atoms, 9×9×9 k-mesh, bands at 132 k-points): 7 s on 4 vCPUs (Intel Xeon).", "r²SCAN single point with density of states (4 atoms, 13×13×13 k-mesh): 14 s on 4 vCPUs (Intel Xeon).", "r²SCAN+SOC single point with density of states (4 atoms, 13×13×13 k-mesh): 10 s on 16 vCPUs (Intel Xeon).", "Together these used 17 vCPU-minutes."]}}